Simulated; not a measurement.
{"formula": "CsSiTe3", "space_group": "Cc", "property": "spin–orbit splittings at the band edges", "method": {"name": "r²SCAN with spin–orbit coupling", "program": "dft", "known_error": "In our tests on 11 semiconductors with no atom heavier than tellurium, r²SCAN's split-off energies were typically 5% under the measured ones (in Carrier and Wei, arXiv:cond-mat/0403409), while its gaps are usually too narrow, and its spin splittings have had only one test against measurement (Sakano et al., arXiv:1205.3005)."}, "notes": ["The bands, and so the gap, were made self-consistent with spin–orbit coupling, with no atom moved.", "Coordinates of k are in the reciprocal axes of the conventional cell.", "The remaining notes are on the crystal's structure and ground state.", "The gap in r²SCAN+rVV10 is typically 20 to 30% too narrow, by our tests.", "With spin–orbit coupling a gap in r²SCAN+rVV10 is usually too narrow, so it needn't be nearer the real one than the gap without."], "values": {"r²SCAN_gap_without_the_coupling_eV": 1.43, "r²SCAN_gap_with_the_coupling_eV": 1.3, "valence_top_at": "near k = (0, 0.04, 0)", "conduction_bottom_at": "near k = (0, 0.04, 0)", "valence_spin_splitting_meV": 5, "valence_spin_splitting_coefficient_α_eV_Å": 0.14, "conduction_spin_splitting_meV": 4, "conduction_spin_splitting_coefficient_α_eV_Å": 0.11}, "structure": {"cell": {"a": 8.299, "b": 14.002, "c": 13.377, "beta": 101.33}, "sites": [["Cs", "4a", 0, 0.0959, 0], ["Cs", "4a", 0.1007, 0.2513, 0.2678], ["Si", "4a", 0.0951, 0.4215, 0.7146], ["Si", "4a", 0.4532, 0.0553, 0.4697], ["Te", "4a", 0.1515, 0.266, 0.808], ["Te", "4a", 0.239, 0.3669, 0.0001], ["Te", "4a", 0.2545, 0.1512, 0.5376], ["Te", "4a", 0.3408, 0.477, 0.2209], ["Te", "4a", 0.3575, 0.005, 0.2823], ["Te", "4a", 0.4852, 0.118, 0.0296]], "relaxed_in": "r²SCAN+rVV10", "starting_structure": "a calculated one from the Materials Project"}, "ground_state": {"method": "r²SCAN+rVV10", "program": "dft", "energy_above_hull_meV_per_atom": 0, "magnetic_order": "none"}, "notes_on_the_results": {"notes": ["Without the coupling, neither edge is a threefold level that lies clear of the other bands, so no split-off energy is given.", "Spins at the valence edge: the band's two branches lie 5.3 meV apart. The edge lies 0.019 Å⁻¹ from Γ, where time reversal makes them meet, and 1.3 meV higher than the band there. Near Γ they part by 2αk, with a linear coefficient α of 0.14 eV Å roughly across [2 0 1] and next to nothing along it. The spins mix Rashba's pattern with Dresselhaus's. Their component along any one axis makes up at most 75% of their squared length, with each direction of k weighted by its splitting squared. But the spin–orbit field that splits the branches keeps less to one axis than the spins do, since they follow it more fully along some axes than along others. The field's share, which is the largest α² over the sum of α² along α's three principal axes, is 52%, and counts as the overall share. Rashba's pattern makes up 19% of the spins' squared length, with the same weights.", "Spins at the conduction edge: the band's two branches lie 3.8 meV apart. The edge lies 0.019 Å⁻¹ from Γ, where time reversal makes them meet, and under 1 meV lower than the band there. Near Γ they part by 2αk, with a linear coefficient α of 0.11 eV Å roughly across [2 0 3] and next to nothing along it. The spins circle round the point at right angles to k, in Rashba's pattern. Their component along any one axis makes up at most 61% of their squared length, with each direction of k weighted by its splitting squared. But the spin–orbit field that splits the branches keeps less to one axis than the spins do, since they follow it more fully along some axes than along others. The field's share, which is the largest α² over the sum of α² along α's three principal axes, is 55%, and counts as the overall share. Rashba's pattern makes up 98% of the spins' squared length, with the same weights."]}, "run_times": {"this_property": ["r²SCAN single point (20 atoms, 12 k-points): 27 s on 4 vCPUs (AMD EPYC).", "r²SCAN single point (20 atoms, 63 k-points): 24 s on 16 vCPUs (AMD EPYC).", "r²SCAN single point with band energies (20 atoms, 12 k-points, bands at 56 k-points): 42 s on 16 vCPUs (AMD EPYC).", "r²SCAN single point with band energies (20 atoms, 12 k-points, bands at 5 k-points): 32 s on 4 vCPUs (AMD EPYC).", "r²SCAN+SOC single point with band energies (20 atoms, 12 k-points, with a search for the band edges over many further k-points): 2.6 min on 16 vCPUs (AMD EPYC).", "Together these used 64 vCPU-minutes."]}}